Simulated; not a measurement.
{"formula": "Ba12RhAu6", "space_group": "R-3", "property": "plasma frequency and Fermi velocity", "method": {"name": "r²SCAN", "program": "The DFT code and BoltzTraP2 26.3.1", "known_error": "In our tests on 28 metals, its plasma frequencies missed the measured ones by 13% in the median and were mostly too high, most of all in the magnets Fe and FeSn, at 1.7 and 2.6 times the measured."}, "notes": ["BoltzTraP2 interpolated the bands from 1074 irreducible k-points. The sums over the Fermi surface are at 300 K, without spin–orbit coupling. The plasma frequency is Drude's, unscreened. All electrons are taken to have one mean free path λ, which isn't calculated. Correlations that make electrons heavier are left out."], "values": {"plasma_frequency_eV": 1.47, "rms_fermi_velocity_1e5_m_per_s": 2.38, "resistivity_times_mean_free_path_1e-16_ohm_m2": 58.4, "lowest_plasma_frequency_eV": 1.35, "highest_plasma_frequency_eV": 1.68, "resistivity_times_mean_free_path_along_best_axis_1e-16_ohm_m2": 46.7, "resistivity_times_mean_free_path_along_worst_axis_1e-16_ohm_m2": 66.7}, "structure": {"cell": {"a": 14.378, "c": 13.653}, "sites": [["Ba", "18f", 0.0264, 0.2171, 0.3955], ["Ba", "18f", 0.0412, 0.1957, 0.8832], ["Rh", "3a", 0, 0, 0], ["Au", "18f", 0.0454, 0.2663, 0.6454]], "relaxed_in": "r²SCAN", "starting_structure": "a calculated one from the Alexandria database"}, "ground_state": {"method": "r²SCAN", "program": "dft", "energy_above_hull_meV_per_atom": 9, "magnetic_order": "none"}, "notes_on_the_results": {"notes": ["The plasma frequency is 1.35 eV in the ab plane and 1.68 along c, with a root mean square of 1.47. On their own k-mesh, these sums have 0.62 states per eV and atom at the Fermi level.", "The resistivity times λ is 66.7 × 10⁻¹⁶ Ω m² in the ab plane and 46.7 along c, with a harmonic mean of 58.4."]}, "run_times": {"this_property": ["r²SCAN single point with band energies, 10 runs (19 atoms, 81 k-points): from 14 s (bands at 19 k-points) to 4.2 min (bands at 537 k-points) on 16 vCPUs, summing to 21 min.", "BoltzTraP2, band interpolation and Boltzmann transport, 5 runs (19 atoms): from 2 s (12 bands, 19 irreducible k-points) to 7 s (13 bands, 1,074 irreducible k-points) on 4 vCPUs (Intel Xeon), summing to 16 s.", "Together these used 5.7 vCPU-hours."]}}